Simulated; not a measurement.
{"formula": "La2Mn2Ge2N", "space_group": "C2/m", "property": "magnetic ordering temperature, exchange couplings and magnons", "method": {"name": "r²SCAN linear response, with a classical Monte Carlo", "program": "The DFT code and UppASD 6.0.2"}, "notes": ["The spins are turned slightly, with all the electrons free to relax, and the energy is mapped on E = −Σ J e·e over pairs of unit vectors, so a positive J favours parallel spins.", "The model leaves out anisotropy, which can hold a collinear order against a small gain.", "The Curie–Weiss temperature is much rougher than an ordering temperature, and can have the wrong sign where couplings compete.", "A coupling's neighbours are the number of such pairs that an atom of its first site has, on average.", "The remaining notes are on the crystal's structure and ground state.", "r²SCAN can give a metal moments that are too large, or that the real one lacks, and can choose the wrong order."], "caution": "Some of these results are doubtful; see the notes after them.", "values": {"neel_temperature_K": null, "mean_field_temperature_K": null, "curie_weiss_temperature_K": 791, "model_keeps_the_order": false, "magnon_bandwidth_meV": null, "mean_spins_with_what_they_induce_μB": {"Mn": 3.52}, "chief_couplings": [{"pair": "Mn–Mn", "distance_Å": 2.97, "neighbours": 2, "spins": "opposed", "J_meV": -23.7}, {"pair": "Mn–Mn", "distance_Å": 3.86, "neighbours": 1, "spins": "opposed", "J_meV": -53.9}, {"pair": "Mn–Mn", "distance_Å": 4.11, "neighbours": 2, "spins": "parallel", "J_meV": 29.5}, {"pair": "Mn–Mn", "distance_Å": 5.64, "neighbours": 2, "spins": "opposed", "J_meV": 14.0}, {"pair": "Mn–Mn", "distance_Å": 5.92, "neighbours": 1, "spins": "parallel", "J_meV": 24.6}, {"pair": "Mn–Mn", "distance_Å": 6.53, "neighbours": 2, "spins": "opposed", "J_meV": 16.9}]}, "structure": {"cell": {"a": 11.377, "b": 4.113, "c": 7.316, "beta": 126.77}, "sites": [["La", "4i", 0.4433, 0, 0.7169], ["Mn", "4i", 0.1946, 0, 0.0777], ["Ge", "4i", 0.1563, 0, 0.693], ["N", "2a", 0, 0, 0]], "relaxed_in": "r²SCAN", "starting_structure": "a calculated one from the Alexandria database"}, "ground_state": {"method": "r²SCAN", "program": "dft", "energy_above_hull_meV_per_atom": 0, "magnetic_order": "antiferromagnetic"}, "notes_on_the_results": {"notes": ["With all its spins parallel, the crystal lies 152 meV per spin above this order in r²SCAN, which is far more than in the model. So its spins don't follow the model, and none of these values can be relied on.", "In this calculation it is a metal.", "All of one atom's couplings add up to: Mn +132 meV. In such a sum each counts as positive where it favours this order. The model fades them out between 12 and 24 Å, and each sum is of the faded ones, though the chief couplings are given whole. In the model, parallel spins lie 36 meV per spin below this order, with the structure held.", "Cooled in UppASD, the model ends in another collinear order, 36 meV per spin below this order. That gain is 35.5% of the cooled state's energy. In that state the Mn–Mn pairs at 2.97 Å that are opposed in this order have a mean cosine of +1.00, and the Mn–Mn pairs at 3.86 Å that are opposed in this order have a mean cosine of +1.00.", "In a classical Monte Carlo (UppASD) the cooled state orders at 585 K, against 791 K in mean field. Since that state isn't the collinear order that was calculated, neither of its temperatures is given as a value. Couplings from small turns may not hold so far from the calculated order, so they suggest only that turning some spins would lower it. In two directions or three the order has next to no stiffness against a slow twist, since its couplings are weak there, or cancel. The Monte Carlo's figure then rests on what little holds the order together, and on the shape of the sample that was simulated, so it isn't given as a value. Whether and where the real crystal orders would also depend on quantum fluctuations and on the anisotropy, which is left out.", "The response is on a k-mesh of 400 points, with a smearing of 0.1 eV.", "A metal's distant couplings converge slowly. In our test on 142 metals of up to 16 atoms, by the force theorem, a k-mesh 1.5 times as fine, with the couplings faded out by 36 Å, changed the mean-field temperature by a median 1%. It changed those stiffnesses and magnon speeds that we would give as values by a median 3%, and one in ten by over 14%, and it reversed the order's stability against small turns in 9 of the metals."]}, "run_times": {"this_property": ["r²SCAN single point (14 atoms, 80 k-points, spin-polarised, light settings): 8 s on 16 vCPUs (AMD EPYC).", "r²SCAN single point with exchange couplings (14 atoms, 400 k-points, spin-polarised): 8.4 min on 16 vCPUs (Intel Xeon).", "UppASD, classical Heisenberg Monte Carlo temperature scan with the model's ground state (4 spins and 1,678 couplings per cell, supercells of some thousands of spins): 8.6 min on 2 vCPUs (Intel Xeon).", "Together these used 2.6 vCPU-hours."]}}